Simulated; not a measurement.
{"formula": "Ba3Ho4O9", "space_group": "R32", "property": "band gap under pressure", "method": {"name": "r²SCAN, from cells of slightly less and more volume with the shape and atoms relaxed, at 0 K", "program": "our DFT code", "known_error": "In our tests of r²SCAN on nine mostly stiff crystals without moments, the gap's dE/d ln V was on average 1.0 eV from the measured one and its dE/dP 7 meV per GPa, though a soft crystal's error per GPa can be many times that; none of those tests used our PAW files with 4f in the core."}, "notes": ["With 4f held in the core, the band edges are those of the other electrons, and the real crystal may have a 4f level between them.", "The remaining notes are on the crystal's structure and ground state.", "Ho is calculated as trivalent, with its 4f electrons held in the core, so their moment and levels are left out. Its PAW file is pslibrary's, regenerated with an added f projector that was set by agreement with VASP.", "The gap in r²SCAN is usually too narrow, but the 4f levels that are left out, above all Pr's and Tb's, can really lie inside a wide gap, and make the real one narrower still."], "caution": "The crystal's structure or ground state is in some doubt; see the notes after the results.", "structure": {"cell": {"a": 6.066, "c": 25.263}, "sites": [["Ba", "3a", 0, 0, 0], ["Ba", "6c", 0, 0, 0.4174], ["Ho", "6c", 0, 0, 0.1568], ["Ho", "6c", 0, 0, 0.2819], ["O", "9d", 0.4393, 0, 0], ["O", "18f", 0.0135, 0.5643, 0.4438]], "relaxed_in": "r²SCAN", "starting_structure": "a calculated one from the Materials Project"}, "values": {"gap_slope_with_pressure_meV_per_GPa": 26.0, "gap_slope_with_log_volume_eV": -2.99, "least_direct_gap_slope_with_log_volume_eV": -2.99, "hydrostatic_bulk_modulus_GPa": 115}, "ground_state": {"method": "r²SCAN", "program": "our DFT code", "energy_above_hull_meV_per_atom": 24, "band_gap_eV": 3.83, "magnetic_order_without_4f_moments": "none"}, "notes_on_the_results": {"notes": ["With 2% less and more volume (steps of 0.02 in ln V), and the shape and atoms relaxed, the pressure changes by +2.40 and −2.20 GPa, which is a bulk modulus of 115 GPa. Each 1% of volume changes a by 0.33% and c by 0.34%.", "The r²SCAN gap changes by +59 meV when squeezed and by −61 meV when stretched, so dE/d ln V is −2.99 eV and dE/dP is 26.0 meV per GPa.", "The gap stays direct, so the least direct gap has nearly the same slope.", "The remaining notes are on the crystal's structure and ground state.", "The crystal's relaxation began in space group R3 with 16 atoms in the primitive cell, and ended within 0.03 Å of the higher symmetry of space group R32.", "The crystal lies 24 meV per atom above another structure of this formula, one from our own calculations in space group R-3c."]}, "run_times": {"this_property": ["Our DFT code, r²SCAN relaxation in a fixed cell, 5 runs (16 atoms, 196 k-points): from 16 s (1 step) to 35 s (4 steps) on 16 vCPUs (AMD EPYC), summing to 2.0 min.", "Our DFT code, r²SCAN single point with band energies, 3 runs (16 atoms, bands at 35 k-points): from 27 s (32 k-points) to 28 s (49 k-points) on 4 vCPUs (AMD EPYC), summing to 83 s.", "Together these used 38 vCPU-minutes."]}}